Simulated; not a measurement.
{"formula": "CaZnSi2O6", "space_group": "C2/c", "property": "point defect", "of": {"defect": "Ca on Zn's site"}, "method": {"name": "HSE06 supercell at one k-point, with the atoms held where r²SCAN left them after a search in PBEsol, and corrected for its size", "program": "VASP 6.6.1, with our DFT code for the band gap and the permittivities, and pydefect 0.10.1 for the correction", "known_error": "This sort of defect wasn't checked systematically, but donors' levels deeper than 0.1 eV were 0.3 eV from measured ones on average, and anion vacancies' 0.5 eV."}, "notes": ["Charges from +2 to −2 were calculated, in a supercell of 80 atoms whose images lie 9.8 Å apart. There, at one mean-value k-point, away from Γ, VASP relaxed 17 defect structures with PBEsol, and then, with r²SCAN, the best at each charge that the defect held. A relaxation stops, often at its first step in the second functional, once it is predicted to gain under 4 meV more in the first or 8 meV in the second, and that gain is counted. One that runs out of steps may have up to 50 meV left. The size correction (after Kumagai and Oba) uses a static permittivity of 8.1 to 10.8 by axis.", "An electron that might trap itself beside it wasn't sought.", "The remaining notes are on the crystal's structure and ground state.", "The gap in r²SCAN is typically 20 to 30% too narrow, by our tests."], "caution": "Some of these results are doubtful; see the notes after them.", "structure": {"cell": {"a": 9.815, "b": 8.95, "c": 5.256, "beta": 105.93}, "sites": [["Ca", "4e", 0, 0.2009, 0.25], ["Zn", "4e", 0, 0.5943, 0.25], ["Si", "8f", 0.2136, 0.0927, 0.7699], ["O", "8f", 0.1164, 0.4111, 0.1439], ["O", "8f", 0.1396, 0.2492, 0.6775], ["O", "8f", 0.1499, 0.0186, 0.005]], "relaxed_in": "r²SCAN", "starting_structure": "a measured one from the Crystallography Open Database"}, "values": {"stable_charges": null, "transition_levels": null}, "ground_state": {"method": "r²SCAN", "program": "our DFT code", "energy_above_hull_meV_per_atom": 10, "magnetic_order": "none"}, "notes_on_the_results": {"notes": ["VASP then ran HSE06 on two of the defect's structures and on the perfect cell, with the atoms held. Those are the states that were stable in r²SCAN or might become so, and the hybrid hasn't tested any other charge. The valence-band top is the perfect cell's highest level, moved by r²SCAN's step from its k-point to the true top, and the gap of 6.2 eV is HSE06's by our DFT code.", "Its levels in HSE06 aren't settled, since the study in r²SCAN, with self-interaction taken out, traps a hole on it, and the hybrid binds it less than that study does, and by under 0.6 eV if at all, on a structure from that study.", "Counting from the valence-band top, the study from r²SCAN's energies, in the same gap, has (+1/0) at 0.61 eV. That study's energy at a charge of +1 isn't plain r²SCAN's, whose self-interaction tends to spread a carrier. The trapped hole's energy is taken from its orbital, as calculated in the same structure without that carrier. Not all of that study's levels are settled.", "These further numbers aren't settled. By HSE06's own states, at +1 and 0, (+1/0) lies 0.02 eV above the valence-band top."]}, "run_times": {"this_property": ["Our DFT code, r²SCAN single point (20 atoms, 45 k-points): 12 s on 4 vCPUs (AMD EPYC).", "Our DFT code, HSE06 single point with band energies (20 atoms, 30 k-points, bands at 2 k-points): 49 s on 16 vCPUs (AMD EPYC).", "Our DFT code, r²SCAN single point with band energies (20 atoms, 90 k-points, bands at 4 k-points): 29 s on 4 vCPUs (AMD EPYC).", "Our DFT code, r²SCAN DFPT Γ-point phonons, permittivity and Born charges with their ground state (20 atoms, 45 k-points, further k-points of its own for the field's response): 28 s on 16 vCPUs (AMD EPYC).", "pydefect, finite-size charge corrections, 22 runs: 2 to 5 s each on 4 vCPUs (AMD EPYC), summing to 69 s.", "Its runs, timed or not, include those on the perfect crystal, and the semilocal search for the defect's structures."]}}